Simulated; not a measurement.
{"formula": "KTbGeS4", "space_group": "P2_1", "property": "Seebeck coefficient against doping and temperature", "of": {"carriers": "holes"}, "method": {"name": "Boltzmann equation at a constant relaxation time, on HSE06's bands without spin–orbit coupling, as our own script fitted them to its levels and r²SCAN's", "program": "Our DFT code and BoltzTraP2 26.3.1", "known_error": "In our only tests with gaps over 1 eV in r²SCAN, on three oxides and TiCoSb, whose gaps reach 2.2 eV, it fell short of all 14 measured coefficients, typically by a third. Those tests were with spin–orbit coupling."}, "notes": ["BoltzTraP2 interpolated the bands from 395 k-points that symmetry leaves distinct, and misses further points near the edges by about 1 meV.", "Each mass is that of one parabolic band with as many holes and the same conductivity or Seebeck coefficient.", "While one sign of carrier conducts, the coefficient depends on how the relaxation time changes with energy, and not on its length. The second set of values has scattering in proportion to the density of states, which in doped crystals missed measurements by more, nearly always falling short, and sometimes had the wrong sign.", "The highest power factor is sought among the dopings of 10¹⁷ to 10²¹ per cm³ that give the coefficient the carriers' own sign, and leave the Fermi level within 0.5 eV of the gap.", "Doping only moves the Fermi level in the static crystal's bands, which is crude at 10²¹ per cm³. Phonon drag and polarons are left out, and whether the crystal can be so doped or so heated isn't calculated.", "The remaining notes are on the crystal's structure and ground state.", "Tb is calculated as trivalent, with its 4f electrons held in the core, so their moment and levels are left out. Its PAW file is pslibrary's, regenerated with an added f projector that was set by agreement with VASP.", "The gap in r²SCAN+rVV10 is usually too narrow, but the 4f levels that are left out, above all Pr's and Tb's, can really lie inside a wide gap, and make the real one narrower still."], "caution": "Some of these results are doubtful; see the notes after them.", "values": {"net_doping_per_cm3": [1e+18, 1e+19, 1e+20, 1e+21], "seebeck_coefficient_microvolt_per_K": {"300 K": [566, 368, 179, 36], "600 K": [647, 449, 253, 88], "900 K": [704, 506, 310, 134]}, "seebeck_coefficient_with_scattering_by_density_of_states_microvolt_per_K": {"300 K": [511, 316, 139, -21], "600 K": [596, 398, 203, 19], "900 K": [645, 447, 250, 60]}, "seebeck_coefficient_by_axis_microvolt_per_K": {"best conducting": {"300 K": [566, 369, 180, 34], "600 K": [645, 447, 252, 83], "900 K": [699, 501, 304, 125]}, "second": {"300 K": [568, 370, 181, 44], "600 K": [657, 459, 265, 115], "900 K": [734, 536, 341, 178]}, "third": {"300 K": [526, 328, 141, 123], "600 K": [672, 475, 291, 182], "900 K": [784, 587, 394, 230]}}, "conductivity_over_relaxation_time_1e18_per_ohm_m_s": {"300 K": [0.034, 0.34, 3.2, 20], "600 K": [0.026, 0.26, 2.5, 17], "900 K": [0.019, 0.19, 1.8, 13]}, "conductivity_over_relaxation_time_by_axis_1e18_per_ohm_m_s": {"best conducting": {"300 K": [0.092, 0.92, 8.8, 54], "600 K": [0.07, 0.7, 6.7, 44], "900 K": [0.05, 0.5, 4.8, 35]}, "second": {"300 K": [0.0082, 0.082, 0.78, 5.1], "600 K": [0.0065, 0.065, 0.62, 4.5], "900 K": [0.0051, 0.051, 0.5, 4.1]}, "third": {"300 K": [0.0023, 0.023, 0.18, 1.2], "600 K": [0.0015, 0.015, 0.14, 1.3], "900 K": [0.0014, 0.014, 0.14, 1.4]}}, "fermi_level_below_the_valence_band_top_eV": {"300 K": [-0.11, -0.05, 0.02, 0.17], "600 K": [-0.28, -0.16, -0.03, 0.14], "900 K": [-0.47, -0.29, -0.11, 0.1]}, "conductivity_mass_in_electron_masses": {"300 K": [0.82, 0.83, 0.87, 1.4], "600 K": [1.1, 1.1, 1.1, 1.7], "900 K": [1.5, 1.5, 1.6, 2.1]}, "seebeck_mass_in_electron_masses": {"300 K": [1.8, 1.8, 1.7, 1.2], "600 K": [1.6, 1.6, 1.6, 1.6], "900 K": [1.7, 1.7, 1.7, 1.7]}, "highest_power_factor_over_relaxation_time_1e10_W_per_m_K2_s": {"300 K": 11, "600 K": 19, "900 K": 26}, "doping_at_that_power_factor_per_cm3": {"300 K": 1e+20, "600 K": 3e+20, "900 K": 5e+20}, "seebeck_coefficient_at_that_power_factor_microvolt_per_K": {"300 K": 162, "600 K": 176, "900 K": 176}, "gap_of_these_bands_eV": 3.43}, "structure": {"cell": {"a": 6.466, "b": 6.64, "c": 8.518, "beta": 107.81}, "sites": [["K", "2a", 0.2389, 0, 0.4374], ["Tb", "2a", 0.2707, 0.0145, 0.9478], ["Ge", "2a", 0.2782, 0.4805, 0.1781], ["S", "2a", 0.0682, 0.4172, 0.9247], ["S", "2a", 0.0769, 0.478, 0.3415], ["S", "2a", 0.4714, 0.7413, 0.7767], ["S", "2a", 0.4854, 0.7517, 0.2067]], "relaxed_in": "r²SCAN+rVV10", "starting_structure": "a measured one from the Crystallography Open Database"}, "ground_state": {"method": "r²SCAN+rVV10", "program": "our DFT code", "energy_above_hull_meV_per_atom": 0, "magnetic_order_without_4f_moments": "none"}, "notes_on_the_results": {"notes": ["The bands are r²SCAN's, corrected by a fit to HSE06's own levels at 57 k-points. Near the edges the fit misses a point that is left out of it by about 2 meV, on average.", "The bands have a gap of 3.43 eV, against a gap of 2.80 eV in r²SCAN. The 4f electrons of Tb are held in the core. That leaves out their moments, which would scatter the carriers, and their levels, which may lie in the gap and trap them.", "Within 0.3 eV of their top, the valence bands have maxima at Γ (one valley) and at the zone-boundary point k = (0, 0, 0.5) (one valley, 0.18 eV lower). Here k is in the reciprocal axes of the conventional cell. Valleys with a barrier of under 15 meV between them count as one.", "These bands leave out spin–orbit coupling, which our DFT code can't give with the PAW files that we made to hold 4f in the core. It would change the coefficient wherever it splits or moves a band's edge. In VASP's r²SCAN, the bands have a gap of 2.80 eV with it, and a gap of 2.81 eV without.", "The values without an axis are for grains of all orientations side by side. In so low a symmetry the axes are the conductivity's principal ones, which are found anew at each doping and temperature. It can conduct under 5% as well along the third as it does at best, so the coefficient there is of little use."]}, "run_times": {"this_property": ["Our DFT code, r²SCAN single point (14 atoms, 30 k-points): 12 s on 4 vCPUs (Intel Xeon).", "Our DFT code, r²SCAN single point (14 atoms, 120 k-points): 13 s on 16 vCPUs (Intel Xeon).", "Our DFT code, r²SCAN single point with band energies, 5 runs (14 atoms, 30 k-points): from 12 s (bands at 39 k-points) to 1.8 min (bands at 127 k-points) on 16 vCPUs (Intel Xeon), summing to 3.4 min.", "Our DFT code, r²SCAN single point with band energies, 3 runs (14 atoms, 30 k-points): from 22 s (bands at 20 k-points) to 26 s (bands at 9 k-points) on 4 vCPUs (Intel Xeon), summing to 71 s.", "Gaussian-process model of a hybrid's correction to the bands, 3 runs: 3 to 5 s each on 4 vCPUs (Intel Xeon), summing to 11 s.", "Our DFT code, HSE06 single point with band energies, 2 runs (14 atoms, 20 k-points, light settings): 4.2 min (bands at 20 k-points) and 4.3 min (bands at 28 k-points) on 16 vCPUs (Intel Xeon).", "BoltzTraP2, band interpolation and Boltzmann transport (14 atoms, 14 bands, 395 irreducible k-points): 9 s on 4 vCPUs (Intel Xeon).", "BoltzTraP2, band interpolation and search for valleys (14 atoms, 14 bands, 395 irreducible k-points): 5 s on 4 vCPUs (Intel Xeon).", "Together these used 3.3 vCPU-hours."]}}